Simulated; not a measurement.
{"material": "amorphous Ta₉₁Hf₉ oxide", "family": "optical oxide films and glasses", "design": {"base": "Ta", "second": "Hf", "second_percent": 9, "third": null, "third_percent": 0, "fourth": null, "fourth_percent": 0}, "nominal_atomic_percent": {"Hf": 2.6, "O": 71.06, "Ta": 26.34}, "method": "One cell of this glass, which learned potentials quenched from the melt and DFT then relaxed. One cell's values scatter about the glass's. Springs kept the hot anions from pairing. So fast a quench leaves more disorder than a real glass has, and the composition may really crystallise or unmix. VASP then calculated the cells in r²SCAN+rVV10 at one k-point, without spin. A cell counts as relaxed if no force is over 0.15 eV/Å. A learned potential proposes how the ions follow a strain or a field, and directions in which it slides are pinned. That can leave one cell's modulus a fifth too high. The moduli are Voigt's averages, an upper bound. Neighbours are counted within 1.32 times the cation's usual distance to its three nearest anions, and their means are over the cations. The mean bond length averages each kind of bond's median. The formation energy is from the elements' crystals and molecules, whose runs had their own cutoff and k-meshes, with no correction. The electrons' responses are plain r²SCAN's. The spectrum is of independent electrons on a finer mesh, with the empty bands raised by HSE06's shift. Tauc's line is fitted where α is 30,000 to 200,000 per cm, and no gap is given where it ends well below the cells' lowest transitions. The index is at 633 nm, from ε∞ in a finite field, with that spectrum's dispersion.", "check_against_measurements": {"summary": "Against measurements on dense films and bulk glasses of oxides and oxynitrides, this method's mean error, and its root-mean-square error in a change, were: density 1% low and 5% (45 cases); Young's modulus 18% low and 21% (29 cases); index 1% high and 3% (34 cases); dielectric constant κ 3% low and 37% (76 cases); Tauc gap 13% low and 23% (31 cases, and 1 with no value). Over amorphous materials of all sorts, they were 1% high and 2% for 50 bond lengths, and 1% high and 13% for 53 coordination numbers. No formation energy or thermal conductivity was compared.", "properties": {"density": {"bar": "met", "least_change_taken_as_resolved": "12%"}, "Young's modulus": {"bar": "missed, with an error in a change of 21% (23% among films), against a bar of 11% and 64% for predicting no change", "least_change_taken_as_resolved": "26%"}, "refractive index": {"bar": "missed, with an error in a change of 4.1% among films, against a bar of 3.5% and 19% for predicting no change", "least_change_taken_as_resolved": "7%"}, "dielectric constant κ": {"bar": "missed, with an error in a change of 37% (45% among films), against a bar of 15% and 90% for predicting no change", "least_change_taken_as_resolved": "57%"}, "Tauc gap": {"bar": "missed, with an error in a change of 23%, against a bar of 9% and 39% for predicting no change", "least_change_taken_as_resolved": "26%"}, "mean bond length": {"bar": "missed, with an error in a change of 2.7% among films, against a bar of 2% and 22% for predicting no change", "least_change_taken_as_resolved": "4%"}, "mean coordination number": {"bar": "missed, with an error in a change of 13% (15% among films), against a bar of 10% and 69% for predicting no change", "least_change_taken_as_resolved": "17%"}}}, "atoms_in_the_cell": {"Hf": 3, "O": 71, "Ta": 26}, "density_g_per_cm3": 7.264, "youngs_modulus_gpa": 67.35, "mean_coordination": 5.31, "mean_bond_length_angstrom": 1.95, "formation_energy_ev_per_atom": -3.055, "bulk_modulus_gpa": 46.06, "shear_modulus_gpa": 26.805, "failures": [], "structure_from_the_learned_potential": {"cubic_cell_side_angstrom": 11.373, "positions_angstrom": {"Hf": [[7.751, 9.877, 10.582], [0.638, 2.528, 9.668], [1.474, 0.171, 0.249]], "O": [[7.402, 5.019, 7.966], [10.011, 2.721, 9.232], [2.534, 3.174, 3.375], [1.757, 10.22, 2.145], [8.149, 0.582, 11.137], [1.609, 4.261, 9.446], [0.321, 6.438, 10.654], [3.527, 9.53, 3.644], [2.705, 1.238, 1.678], [1.004, 9.733, 10.654], [5.727, 2.12, 9.533], [0.969, 2.386, 0.356], [8.124, 7.86, 3.665], [8.024, 0.608, 2.362], [5.169, 9.742, 1.62], [0.418, 7.928, 8.413], [7.704, 10.521, 8.567], [7.778, 1.179, 4.805], [7.771, 9.243, 1.186], [4.479, 0.561, 3.703], [9.078, 3.507, 6.549], [6.463, 2.499, 6.674], [4.148, 7.602, 0.406], [5.492, 1.055, 1.456], [10.45, 7.892, 1.65], [2.855, 6.384, 9.479], [2.808, 7.147, 4.313], [0.848, 2.218, 7.618], [9.537, 9.112, 10.073], [0.484, 4.077, 5.362], [1.641, 0.87, 9.779], [6.854, 4.926, 5.152], [2.216, 10.797, 6.963], [3.822, 9.363, 9.254], [3.327, 4.718, 5.474], [6.253, 2.772, 3.721], [4.295, 3.966, 8.3], [8.577, 10.182, 5.692], [1.602, 7.351, 1.851], [6.601, 10.362, 3.762], [6.949, 5.531, 1.263], [10.518, 0.515, 5.689], [1.158, 4.678, 1.452], [3.421, 3.289, 11.15], [3.273, 8.334, 6.757], [7.058, 2.991, 0.468], [7.623, 7.908, 7.263], [10.601, 6.198, 3.799], [3.588, 2.353, 6.351], [9.565, 2.936, 0.844], [11.111, 10.851, 8.096], [6.329, 8.491, 10.395], [4.566, 0.392, 7.911], [10.74, 5.235, 8.213], [1.825, 6.102, 7.034], [5.873, 10.91, 10.667], [3.878, 4.827, 1.771], [5.59, 7.324, 2.636], [9.806, 5.449, 1.237], [5.537, 9.816, 6.559], [0.344, 8.616, 4.244], [9.72, 9.982, 3.311], [8.571, 4.821, 10.127], [1.508, 1.36, 5.166], [9.044, 3.745, 4.025], [3.384, 10.631, 0.253], [9.086, 6.081, 6.012], [5.125, 5.414, 10.727], [5.268, 6.562, 6.444], [10.797, 0.145, 0.441], [10.354, 1.216, 3.051]], "Ta": [[4.922, 2.195, 7.664], [6.376, 1.382, 11.112], [7.135, 6.166, 6.591], [1.089, 6.164, 8.754], [3.666, 10.894, 2.274], [8.33, 4.471, 0.533], [9.34, 0.142, 4.323], [0.746, 0.615, 6.744], [7.359, 9.718, 6.974], [3.381, 6.549, 5.957], [9.996, 8.096, 3.38], [9.252, 4.184, 8.383], [3.825, 9.969, 7.492], [6.272, 0.916, 3.24], [10.152, 4.859, 5.028], [2.219, 3.16, 5.173], [5.079, 6.087, 1.217], [6.739, 8.851, 2.657], [2.423, 3.219, 1.428], [3.662, 4.68, 9.858], [1.925, 8.548, 3.241], [4.676, 9.245, 10.982], [0.162, 6.24, 1.076], [9.546, 1.172, 1.316], [7.472, 3.163, 5.137], [11.192, 9.452, 9.324]]}}, "structure_relaxed_by_dft": {"cubic_cell_side_angstrom": 11.338, "positions_angstrom": {"Hf": [[7.737, 9.837, 10.557], [0.618, 2.519, 9.619], [1.469, 0.158, 0.231]], "O": [[7.369, 4.995, 7.922], [9.957, 2.672, 9.169], [2.477, 3.157, 3.365], [1.752, 10.18, 2.12], [8.132, 0.58, 11.106], [1.611, 4.247, 9.442], [0.31, 6.444, 10.623], [3.509, 9.525, 3.663], [2.687, 1.231, 1.679], [1.025, 9.688, 10.606], [5.726, 2.126, 9.519], [0.949, 2.354, 0.338], [8.091, 7.837, 3.696], [8.005, 0.625, 2.362], [5.144, 9.697, 1.628], [0.408, 7.905, 8.361], [7.67, 10.503, 8.558], [7.74, 1.194, 4.803], [7.742, 9.204, 1.199], [4.458, 0.578, 3.724], [9.059, 3.499, 6.486], [6.455, 2.513, 6.658], [4.124, 7.569, 0.424], [5.454, 1.023, 1.473], [10.392, 7.892, 1.648], [2.852, 6.372, 9.472], [2.799, 7.11, 4.279], [0.883, 2.259, 7.561], [9.512, 9.064, 10.042], [0.481, 4.039, 5.351], [1.622, 0.858, 9.715], [6.831, 4.953, 5.103], [2.202, 10.753, 6.951], [3.816, 9.314, 9.22], [3.33, 4.675, 5.431], [6.223, 2.788, 3.688], [4.292, 3.968, 8.269], [8.591, 10.17, 5.672], [1.606, 7.324, 1.84], [6.595, 10.329, 3.784], [6.925, 5.543, 1.27], [10.486, 0.574, 5.659], [1.131, 4.662, 1.424], [3.421, 3.242, 11.119], [3.256, 8.294, 6.719], [7.043, 2.969, 0.53], [7.631, 7.904, 7.262], [10.601, 6.181, 3.768], [3.58, 2.333, 6.352], [9.569, 2.94, 0.782], [11.055, 10.847, 8.069], [6.311, 8.454, 10.356], [4.573, 0.377, 7.901], [10.718, 5.196, 8.196], [1.828, 6.056, 7.016], [5.854, 10.869, 10.659], [3.844, 4.781, 1.773], [5.553, 7.291, 2.675], [9.758, 5.443, 1.259], [5.534, 9.783, 6.516], [0.347, 8.605, 4.264], [9.698, 9.969, 3.287], [8.55, 4.806, 10.088], [1.537, 1.297, 5.12], [9.001, 3.756, 3.97], [3.38, 10.617, 0.246], [9.073, 6.073, 5.986], [5.121, 5.38, 10.72], [5.252, 6.546, 6.433], [10.754, 0.112, 0.414], [10.346, 1.246, 3.024]], "Ta": [[4.92, 2.188, 7.657], [6.351, 1.372, 11.106], [7.124, 6.176, 6.564], [1.088, 6.147, 8.742], [3.658, 10.874, 2.272], [8.3, 4.467, 0.538], [9.313, 0.17, 4.287], [0.743, 0.623, 6.726], [7.355, 9.711, 6.949], [3.372, 6.504, 5.929], [9.967, 8.077, 3.395], [9.213, 4.159, 8.343], [3.819, 9.927, 7.457], [6.252, 0.919, 3.268], [10.127, 4.835, 5.002], [2.198, 3.117, 5.177], [5.046, 6.062, 1.236], [6.708, 8.815, 2.672], [2.397, 3.207, 1.426], [3.654, 4.656, 9.842], [1.918, 8.525, 3.245], [4.66, 9.217, 10.949], [0.149, 6.248, 1.089], [9.531, 1.179, 1.288], [7.441, 3.187, 5.11], [11.159, 9.426, 9.282]]}}, "run_times": ["melt and quench on the learned potential PET-MAD-S 1.6 (with VASP's single points, to correct its pressure), 6 runs (97 to 100 atoms): 2,884 to 7,068 s each on 4 vCPUs (AMD EPYC, Intel Xeon).", "r²SCAN+rVV10 relaxation in VASP, 6 runs (97 to 100 atoms): 378 to 1,340 s each on 16 vCPUs (AMD EPYC).", "r²SCAN response to a field in VASP, 4 runs (97 to 100 atoms): 1,518 to 2,624 s each on 16 vCPUs (AMD EPYC).", "r²SCAN response to a field in VASP (again, by damped steps, as the Born charges had missed their sum rule) (100 atoms): 3,429 s on 16 vCPUs (AMD EPYC).", "r²SCAN+rVV10 force constants in VASP, 4 runs (97 to 100 atoms): 448 to 816 s each on 16 vCPUs (AMD EPYC).", "r²SCAN+rVV10 elastic constants in VASP, with no result: 831 s on 16 vCPUs (Intel Xeon).", "HSE06 levels in VASP, 4 runs (97 to 100 atoms): 226 to 358 s each on 16 vCPUs (AMD EPYC).", "r²SCAN optical spectrum in VASP, 4 runs (97 to 100 atoms): 769 to 919 s each on 16 vCPUs (AMD EPYC).", "r²SCAN+rVV10 elastic constants in VASP, 5 runs (97 to 100 atoms): 601 to 1,476 s each on 16 vCPUs (AMD EPYC)."]}